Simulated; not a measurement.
{"formula": "YAl3O6", "space_group": "C2/c", "property": "Seebeck coefficient against doping and temperature", "of": {"carriers": "electrons"}, "method": {"name": "Boltzmann equation at a constant relaxation time, on HSE06's bands with spin–orbit coupling, as our own script fitted them to its levels and r²SCAN's", "program": "The DFT code and BoltzTraP2 26.3.1", "known_error": "In our only tests with gaps over 1 eV in r²SCAN, on three oxides and TiCoSb, whose gaps reach 2.2 eV, it fell short of all 14 measured coefficients, typically by a third."}, "notes": ["BoltzTraP2 interpolated the bands from 181 k-points that symmetry leaves distinct, and misses further points near the edges by about 2 meV.", "Each mass is that of one parabolic band with as many electrons and the same conductivity or Seebeck coefficient.", "The values without an axis are for grains of all orientations side by side. In so low a symmetry the axes are the conductivity's principal ones, which are found anew at each doping and temperature.", "While one sign of carrier conducts, the coefficient depends on how the relaxation time changes with energy, and not on its length. The second set of values has scattering in proportion to the density of states, which in doped crystals missed measurements by more, nearly always falling short, and sometimes had the wrong sign.", "The highest power factor is sought among the dopings of 10¹⁷ to 10²¹ per cm³ that give the coefficient the carriers' own sign, and leave the Fermi level within 0.5 eV of the gap.", "Doping only moves the Fermi level in the static crystal's bands, which is crude at 10²¹ per cm³. Phonon drag and polarons are left out, and whether the crystal can be so doped or so heated isn't calculated.", "The remaining notes are on the crystal's structure and ground state.", "The gap in r²SCAN is typically 20 to 30% too narrow, by our tests."], "caution": "Some of these results are doubtful; see the notes after them.", "structure": {"cell": {"a": 9.83, "b": 8.524, "c": 5.253, "beta": 104.29}, "sites": [["Y", "4e", 0, 0.1819, 0.25], ["Al", "4e", 0, 0.5869, 0.25], ["Al", "8f", 0.2141, 0.1011, 0.7844], ["O", "8f", 0.1015, 0.4113, 0.1199], ["O", "8f", 0.1255, 0.2711, 0.6566], ["O", "8f", 0.1399, -0.0329, 0.5326]], "relaxed_in": "r²SCAN", "starting_structure": "a calculated one from the Alexandria database"}, "values": {"net_doping_per_cm3": [1e+18, 1e+19, 1e+20, 1e+21], "seebeck_coefficient_microvolt_per_K": {"300 K": [-397, -207, -66, null], "600 K": [-488, -293, -120, null], "900 K": [-542, -345, -162, null]}, "seebeck_coefficient_with_scattering_by_density_of_states_microvolt_per_K": {"300 K": [-346, -162, -39, null], "600 K": [-436, -242, -78, null], "900 K": [-486, -290, -111, null]}, "seebeck_coefficient_by_axis_microvolt_per_K": {"best conducting": {"300 K": [-397, -208, -67, null], "600 K": [-489, -294, -122, null], "900 K": [-544, -348, -165, null]}, "second": {"300 K": [-397, -207, -66, null], "600 K": [-488, -293, -120, null], "900 K": [-542, -346, -163, null]}, "third": {"300 K": [-396, -206, -65, null], "600 K": [-486, -291, -118, null], "900 K": [-539, -342, -158, null]}}, "conductivity_over_relaxation_time_1e18_per_ohm_m_s": {"300 K": [0.058, 0.57, 5.3, null], "600 K": [0.055, 0.55, 5.1, null], "900 K": [0.052, 0.52, 4.9, null]}, "conductivity_over_relaxation_time_by_axis_1e18_per_ohm_m_s": {"best conducting": {"300 K": [0.063, 0.63, 5.9, null], "600 K": [0.061, 0.6, 5.7, null], "900 K": [0.058, 0.57, 5.5, null]}, "second": {"300 K": [0.057, 0.56, 5.3, null], "600 K": [0.054, 0.54, 5.1, null], "900 K": [0.051, 0.51, 4.8, null]}, "third": {"300 K": [0.053, 0.53, 4.8, null], "600 K": [0.05, 0.5, 4.6, null], "900 K": [0.047, 0.47, 4.4, null]}}, "fermi_level_above_the_conduction_band_bottom_eV": {"300 K": [-0.05, 0.02, 0.15, null], "600 K": [-0.16, -0.04, 0.14, null], "900 K": [-0.3, -0.11, 0.11, null]}, "conductivity_mass_in_electron_masses": {"300 K": [0.49, 0.49, 0.53, null], "600 K": [0.51, 0.52, 0.55, null], "900 K": [0.54, 0.55, 0.58, null]}, "seebeck_mass_in_electron_masses": {"300 K": [0.47, 0.47, 0.48, null], "600 K": [0.48, 0.48, 0.49, null], "900 K": [0.49, 0.49, 0.49, null]}, "highest_power_factor_over_relaxation_time_1e10_W_per_m_K2_s": {"300 K": 2.8, "600 K": 7.5, "900 K": 13}, "doping_at_that_power_factor_per_cm3": {"300 K": 3e+19, "600 K": 7e+19, "900 K": 1e+20}, "seebeck_coefficient_at_that_power_factor_microvolt_per_K": {"300 K": -130, "600 K": -140, "900 K": -144}, "gap_of_these_bands_eV": 6.25}, "ground_state": {"method": "r²SCAN", "program": "dft", "energy_above_hull_meV_per_atom": 42, "magnetic_order": "none"}, "notes_on_the_results": {"notes": ["The bands are r²SCAN's, corrected by a fit to HSE06's own levels at 40 k-points. Near the edges the fit misses a point that is left out of it by about 2 meV, on average.", "The bands have a gap of 6.25 eV, against a gap of 5.25 eV in r²SCAN with spin–orbit coupling.", "Within 0.3 eV of their bottom, the conduction bands have minima at Γ (one valley).", "A null Seebeck coefficient at one doping is where the Fermi level would lie over 0.5 eV beyond the gap, which wasn't calculated.", "The remaining notes are on the crystal's structure and ground state.", "The crystal's relaxation moved far from the starting structure."]}, "run_times": {"this_property": ["r²SCAN+SOC single point with band energies, 5 runs (20 atoms, 48 k-points): from 11 s (bands at 8 k-points) to 42 s (bands at 131 k-points) on 16 vCPUs (AMD EPYC), summing to 1.7 min.", "Gaussian-process model of a hybrid's correction to the bands, 3 runs: 1 to 2 s each on 4 vCPUs (AMD EPYC), summing to 5 s.", "HSE06+SOC single point with band energies, 2 runs (20 atoms, 18 k-points, light settings): 60 s (bands at 18 k-points) and 70 s (bands at 14 k-points) on 16 vCPUs (AMD EPYC).", "BoltzTraP2, band interpolation and Boltzmann transport (20 atoms, 11 bands, 181 irreducible k-points): 5 s on 4 vCPUs (AMD EPYC).", "BoltzTraP2, band interpolation and search for valleys (20 atoms, 11 bands, 181 irreducible k-points): 2 s on 4 vCPUs (AMD EPYC).", "Together these used 62 vCPU-minutes."]}}